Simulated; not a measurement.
{"formula": "W2Cr3Fe", "space_group": "R-3m", "property": "a calculation that gave no result", "of": {"calculation": "magnetocrystalline anisotropy", "settings": {"functional": "r2SCAN", "self-consistent": false}}, "method": {"name": "magnetocrystalline anisotropy, for the crystal as relaxed in r²SCAN", "program": "dft"}, "notes": ["The remaining notes are on the crystal's structure and ground state.", "r²SCAN puts the magnetic metals Cr, Fe and Co too low in energy beside many of their compounds, so one that has been made can seem unstable, most of all where that element is among its competing phases.", "r²SCAN can give a metal moments that are too large, or that the real one lacks, and can choose the wrong order."], "structure": {"cell": {"a": 4.711, "c": 12.024}, "sites": [["W", "6c", 0, 0, 0.376], ["Cr", "9d", 0.5, 0, 0.5], ["Fe", "3a", 0, 0, 0]], "relaxed_in": "r²SCAN", "starting_structure": "a calculated one from the Alexandria database"}, "ground_state": {"method": "r²SCAN", "program": "dft", "energy_above_hull_meV_per_atom": 228, "magnetic_order": "ferromagnetic"}, "notes_on_the_results": {"notes": ["The anisotropy is not settled, since the finest k-mesh gives K = 1.68 MJ/m³, but only to within about 2.22. Spin–orbit coupling is added to the collinear state by second variation. In r²SCAN the spin moments within atomic spheres are W 0.08, Cr 0.21, Fe 2.40 μB. The net spin moment gives μ₀M = 0.48 T. The finest k-mesh has 13,824 points, with 55 empty bands and a smearing of 0.1 eV."]}, "run_times": {"this_calculation": ["r²SCAN single point with force-theorem magnetic anisotropy (6 atoms, 8×8×8 k-mesh, spin-polarised): 49 s on 4 vCPUs (AMD EPYC).", "r²SCAN single point with force-theorem magnetic anisotropy, 2 runs (6 atoms, 8×8×8 k-mesh, spin-polarised): 46 s (16×16×16 k-mesh for the non-self-consistent bands) and 1.8 min (24×24×24 k-mesh for the non-self-consistent bands) on 16 vCPUs (AMD EPYC).", "pymatgen, Ewald sums of magnetic dipoles: 1 s on 4 vCPUs (AMD EPYC).", "Together these used 44 vCPU-minutes."]}}